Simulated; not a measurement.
{"formula": "S", "space_group": "R-3", "property": "sound speeds, the Debye temperature, and rough estimates of the thermal conductivity", "method": {"name": "Christoffel's equation for sound, starting from the crystal as relaxed in RPBE", "program": "dft", "in_general": "The elastic constants, from strained cells in the ground state's own method, give the speeds and the Debye temperature. Cahill's model gives the conductivity of a glass, and Slack's formula a rough one for the crystal, with no scattering calculated and the anharmonicity guessed from Poisson's ratio. In our test on 51 measured crystals, with r²SCAN's elastic constants, Slack's was typically off by a factor of 2.6, either way. The ground state's own program gives the stresses. Our own scripts fit the elastic constants to them, and apply the published formulas."}, "caution": "Some of these results are doubtful; see the notes after them.", "values": {"longitudinal_sound_speed_of_a_polycrystal_in_km/s": null, "shear_sound_speed_of_a_polycrystal_in_km/s": null, "Debye_mean_of_the_sound_speeds_in_km/s": null, "highest_sound_speed_in_any_direction_in_km/s": null, "lowest_sound_speed_in_any_direction_in_km/s": null, "acoustic_impedance_of_a_polycrystal_in_MRayl": null, "Debye_temperature_from_the_elastic_constants_in_K": null, "least_lattice_thermal_conductivity_at_300_K_by_Cahill's_model_in_W/(m_K)": null, "lattice_thermal_conductivity_at_300_K_by_Slack's_formula_in_W/(m_K)": null}, "structure": {"cell": {"a": 12.538, "c": 6.228}, "sites": [["S", "18f", 0.0366, 0.1656, 0.0715]], "relaxed_in": "RPBE", "starting_structure": "a measured one from the Crystallography Open Database"}, "notes_on_the_results": {"notes": ["Sound, from the elastic constants by the DFT code's RPBE: there are no speeds to give.", "Elastic constants in GPa (atoms relaxed under strains of about 1%, x along a and y in the plane of a and b): C₁₁ = 1.2, C₁₂ = 0.6, C₁₃ = 0.6, C₃₃ = 0.6, C₄₄ = 0.1, C₁₄ = 0.1, C₁₅ = 0.1.", "Hill's mean would give a bulk modulus of 0.7 GPa and a shear modulus of 0.2 GPa. Those may be far off, and don't count as results, since a strain in the proportions ε₁ = −0.2, ε₂ = ε₆ = 0.2, ε₄ = 1 costs too little to tell whether the crystal is mechanically stable."], "on_the_method": {"caveats": ["Its layers, chains or molecules are all but unbound in this functional, so its volume probably depends on where the relaxation stopped."]}}, "run_times": {"this_calculation": ["RPBE relaxation in a fixed cell for the elastic constants, 4 runs (6 atoms, 80 k-points): from 5 s (5 steps) to 11 s (8 steps) on 16 vCPUs, summing to 29 s.", "RPBE relaxation in a fixed cell for the elastic constants (6 atoms, 80 k-points, 1 step): 5 s on 4 vCPUs (Intel Xeon).", "Together these used 8.1 vCPU-minutes."]}}